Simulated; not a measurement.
{"material": "amorphous Ge₃₉Si₁₀S₅₁", "family": "infrared chalcogenide glasses", "design": {"base": "S", "second": "Si", "second_percent": 10, "third": "Ge", "third_percent": 39, "fourth": null, "fourth_percent": 0}, "nominal_atomic_percent": {"Ge": 39.0, "S": 51.0, "Si": 10.0}, "method": "One cell of this glass, which learned potentials quenched from the melt and DFT then relaxed. One cell's values scatter about the glass's. The melts were cooled under a load, which was chosen to bring six trial glasses near their measured densities. So fast a quench leaves more disorder than a real glass has, and the composition may really crystallise or unmix. VASP then calculated the cells in r²SCAN+rVV10 at one k-point, without spin. A cell counts as relaxed if no force is over 0.15 eV/Å. A learned potential proposes how the ions follow a strain or a field, and directions in which it slides are pinned. That can leave one cell's modulus a fifth too high. The moduli are Voigt's averages, an upper bound. Neighbours are counted within 0.4 Å of the sum of their covalent radii but not across four-membered rings, and their means are over the atoms. The mean bond length averages each kind of bond's median. The formation energy is from the elements' crystals and molecules, whose runs had their own cutoff and k-meshes, with no correction. The electrons' responses are plain r²SCAN's. The spectrum is of independent electrons on a finer mesh, with the empty bands raised by HSE06's shift. Tauc's line is fitted where α is 100,000 to 400,000 per cm. The index is at 1550 nm, from that spectrum alone. The index leaves out the defects' absorption, below the Tauc gap or under 0.25 eV in r²SCAN. A nearly gapless cell's index can be a fifth from the others'.", "check_against_measurements": {"summary": "Against measurements on chalcogenide films and glasses, this method's mean error, and its root-mean-square error in a change, were: density 3% low and 4% (32 cases, and 1 with no value); Young's modulus 14% low and 20% (32 cases); index 7% high and 11% (18 cases); dielectric constant κ 4% high and 24% (8 cases, and 2 with no value); Tauc gap 22% low and 29% (27 cases). Over amorphous materials of all sorts, they were 1% high and 2% for 50 bond lengths, and 1% high and 13% for 53 coordination numbers. Between like materials the Tauc gap did no better than predicting no change. There were too few cases to judge dielectric constant κ. No formation energy or thermal conductivity was compared.", "properties": {"density": {"bar": "met", "least_change_taken_as_resolved": "10%"}, "Young's modulus": {"bar": "missed, with an error in a change of 20%, against a bar of 13% and 44% for predicting no change", "least_change_taken_as_resolved": "22%"}, "refractive index": {"bar": "missed, with an error in a change of 11%, against a bar of 3.5% and 22% for predicting no change", "least_change_taken_as_resolved": "13%"}, "mean bond length": {"bar": "missed, with an error in a change of 2.7% among films, against a bar of 2% and 22% for predicting no change", "least_change_taken_as_resolved": "4%"}, "mean coordination number": {"bar": "missed, with an error in a change of 13% (15% among films), against a bar of 10% and 69% for predicting no change", "least_change_taken_as_resolved": "17%"}}, "failed": {"Tauc gap, between like materials": "an error in a change of 29%, against a bar of 9% and 24% for predicting no change"}}, "atoms_in_the_cell": {"Ge": 39, "S": 51, "Si": 10}, "density_g_per_cm3": 3.208, "youngs_modulus_gpa": 27.223, "mean_coordination": 2.94, "mean_bond_length_angstrom": 2.325, "formation_energy_ev_per_atom": -0.259, "bulk_modulus_gpa": 21.599, "shear_modulus_gpa": 10.552, "failures": [], "structure_from_the_learned_potential": {"cubic_cell_side_angstrom": 13.529, "positions_angstrom": {"Ge": [[2.837, 4.222, 0.552], [3.606, 0.856, 5.437], [0.512, 9.269, 4.947], [6.249, 0.518, 9.364], [4.417, 0.984, 11.109], [10.367, 0.758, 5.11], [8.607, 12.079, 7.673], [6.489, 6.266, 0.226], [8.943, 10.296, 12.507], [2.085, 10.956, 3.901], [8.076, 3.076, 5.536], [5.32, 4.107, 0.45], [8.462, 7.237, 6.646], [3.562, 10.025, 1.961], [1.833, 13.429, 10.045], [3.444, 12.323, 0.748], [11.252, 11.767, 2.837], [11.593, 12.069, 5.301], [9.854, 9.735, 2.342], [12.45, 1.975, 7.819], [11.735, 9.464, 8.131], [12.526, 1.892, 11.593], [3.641, 9.75, 7.198], [1.471, 8.484, 11.05], [0.578, 9.7, 8.797], [3.668, 10.98, 10.625], [11.664, 8.785, 5.667], [12.364, 12.866, 7.624], [11.052, 7.967, 10.01], [1.732, 2.479, 2.103], [1.031, 12.135, 0.043], [6.095, 2.589, 12.178], [6.724, 4.326, 10.495], [9.352, 9.03, 4.78], [8.812, 8.349, 10.938], [7.783, 6.254, 11.659], [7.919, 1.669, 0.002], [10.914, 4.644, 11.004], [13.149, 13.011, 1.867]], "S": [[6.152, 7.644, 6.695], [5.882, 3.333, 2.506], [11.143, 5.892, 9.19], [1.363, 5.115, 6.462], [4.743, 4.825, 9.523], [9.742, 0.38, 13.081], [5.34, 11.801, 8.921], [4.933, 4.316, 6.03], [4.835, 7.76, 0.523], [7.676, 7.017, 1.997], [0.661, 1.613, 6.221], [4.631, 12.447, 12.314], [8.981, 0.716, 6.881], [11.77, 6.524, 5.803], [3.595, 1.072, 1.273], [5.55, 9.841, 3.207], [9.637, 5.46, 12.637], [13.322, 4.196, 3.756], [0.47, 9.981, 0.666], [10.543, 2.579, 10.416], [0.936, 7.453, 3.684], [10.872, 11.522, 8.776], [7.632, 3.689, 8.448], [3.485, 11.366, 5.665], [0.88, 11.946, 8.152], [0.446, 1.868, 9.65], [8.036, 5.52, 4.962], [6.767, 0.096, 1.182], [1.535, 8.605, 6.94], [9.547, 13.351, 2.963], [12.773, 4.353, 12.27], [5.594, 0.408, 4.286], [12.669, 8.013, 11.739], [5.243, 9.279, 11.048], [7.824, 11.867, 11.314], [4.69, 6.454, 3.687], [11.053, 8.203, 1.159], [1.422, 6.34, 10.063], [2.923, 2.961, 4.095], [9.325, 11.26, 5.516], [8.139, 10.445, 1.028], [8.012, 9.301, 9.056], [12.318, 1.596, 1.746], [0.986, 12.976, 3.712], [10.249, 2.967, 4.786], [11.089, 11.05, 12.495], [1.767, 6.223, 0.118], [4.756, 1.658, 7.798], [0.294, 12.414, 11.51], [2.373, 3.452, 11.974], [9.084, 2.922, 1.528]], "Si": [[5.756, 7.883, 2.443], [5.961, 6.051, 5.341], [5.497, 1.265, 2.377], [12.13, 9.418, 13.328], [0.099, 5.96, 4.94], [6.633, 10.547, 10.117], [1.23, 5.228, 11.85], [1.133, 3.39, 5.239], [10.276, 1.203, 1.435], [5.546, 3.654, 7.942]]}}, "structure_relaxed_by_dft": {"cubic_cell_side_angstrom": 13.495, "positions_angstrom": {"Ge": [[2.876, 4.22, 0.616], [3.636, 0.863, 5.419], [0.581, 9.0, 4.863], [6.207, 0.538, 9.236], [4.385, 0.973, 11.051], [10.931, 1.253, 4.939], [8.639, 12.139, 7.626], [6.498, 6.29, 0.19], [8.96, 10.349, 12.414], [2.145, 10.786, 3.907], [7.972, 2.404, 5.864], [5.373, 4.119, 0.428], [8.234, 7.34, 6.516], [3.638, 10.033, 1.957], [1.846, 13.363, 9.994], [3.465, 12.294, 0.761], [11.168, 11.791, 2.908], [11.532, 11.488, 5.363], [9.785, 9.796, 2.295], [12.535, 1.989, 7.81], [11.673, 9.422, 8.032], [12.478, 1.844, 11.566], [3.674, 9.67, 7.288], [1.429, 8.435, 10.958], [0.56, 9.691, 8.689], [3.71, 10.906, 10.657], [11.649, 8.956, 5.541], [12.266, 12.896, 7.389], [11.039, 7.954, 9.951], [1.797, 2.448, 2.157], [1.046, 12.045, 0.053], [6.146, 2.559, 12.109], [6.757, 4.32, 10.478], [9.254, 9.022, 4.69], [8.807, 8.401, 10.849], [7.777, 6.305, 11.568], [7.996, 1.703, 13.472], [10.896, 4.646, 10.946], [13.135, 12.863, 1.896]], "S": [[5.907, 7.875, 6.716], [5.963, 3.383, 2.5], [11.162, 5.874, 9.121], [1.12, 5.016, 6.535], [4.694, 4.815, 9.697], [9.765, 0.348, 13.042], [5.292, 11.774, 8.918], [4.566, 4.586, 6.223], [4.827, 7.77, 0.506], [7.628, 6.919, 2.038], [0.83, 1.522, 6.299], [4.69, 12.417, 12.294], [9.443, 0.752, 6.858], [11.548, 6.51, 5.691], [3.665, 1.127, 1.279], [5.618, 9.836, 3.179], [9.663, 5.56, 12.558], [13.142, 3.965, 3.838], [0.528, 9.856, 0.631], [10.479, 2.58, 10.365], [0.918, 7.128, 3.681], [10.862, 11.514, 8.693], [7.484, 3.715, 8.373], [3.52, 11.234, 5.674], [0.834, 11.948, 8.078], [0.522, 1.856, 9.659], [7.678, 5.606, 5.082], [6.837, 0.143, 1.179], [1.576, 8.498, 6.928], [9.639, 0.011, 3.048], [12.715, 4.285, 12.258], [5.674, 0.451, 4.272], [12.61, 7.932, 11.723], [5.355, 9.236, 11.036], [7.838, 11.915, 11.222], [4.515, 6.552, 3.676], [10.994, 8.224, 1.168], [1.416, 6.233, 10.058], [2.938, 2.975, 4.175], [9.161, 11.285, 5.414], [8.062, 10.381, 0.934], [8.022, 9.36, 8.938], [12.436, 1.52, 1.625], [1.034, 12.815, 3.726], [9.79, 3.24, 4.851], [11.128, 11.042, 12.432], [1.761, 6.189, 0.125], [4.554, 1.758, 7.808], [0.337, 12.277, 11.466], [2.309, 3.333, 12.061], [9.231, 2.983, 1.413]], "Si": [[5.726, 7.849, 2.442], [5.698, 6.211, 5.423], [5.569, 1.318, 2.369], [12.108, 9.383, 13.294], [13.356, 5.787, 4.966], [6.655, 10.548, 10.057], [1.224, 5.145, 11.858], [1.099, 3.315, 5.286], [10.352, 1.209, 1.395], [5.371, 3.754, 7.979]]}}, "run_times": ["melt and quench on a learned NEP in LAMMPS, and an anneal on PET-MAD-S 1.6, 6 runs (100 atoms): 1,423 to 1,471 s each on 4 vCPUs (AMD EPYC).", "r²SCAN+rVV10 relaxation in VASP, 6 runs (100 atoms): 451 to 1,882 s each on 16 vCPUs (AMD EPYC).", "r²SCAN response to a field in VASP, 4 runs (100 atoms): 1,420 to 2,083 s each on 16 vCPUs (AMD EPYC, Intel Xeon).", "r²SCAN+rVV10 force constants in VASP, 4 runs (100 atoms): 397 to 1,100 s each on 16 vCPUs (AMD EPYC, Intel Xeon).", "r²SCAN+rVV10 elastic constants in VASP, 6 runs (100 atoms): 708 to 1,444 s each on 16 vCPUs (AMD EPYC, Intel Xeon).", "HSE06 levels in VASP, 4 runs (100 atoms): 108 to 185 s each on 16 vCPUs (AMD EPYC, Intel Xeon).", "r²SCAN optical spectrum in VASP, 4 runs (100 atoms): 402 to 553 s each on 16 vCPUs (AMD EPYC, Intel Xeon)."]}